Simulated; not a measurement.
{"material": "amorphous Si₇₀Al₁₅Sr₁₅ oxide", "nominal_atomic_percent": {"Al": 5.41, "O": 63.96, "Si": 25.23, "Sr": 5.41}, "how_its_cells_were_made": "The learned potential PET-MAD-S 1.6 cooled 6 melts of about 99 atoms (starting temperature 3900 to 4500 K) at 85 to 99 K/ps, with its pressure corrected to DFT's, to 45% of their starting temperature, and then to 300 K in a few ps. VASP, in r²SCAN+rVV10 without spin, then relaxed each glass's atoms and volume at 0 K. Springs kept the hot anions from pairing. So fast a quench leaves more disorder than a real glass has, and the composition may really crystallise or unmix.", "cells": 6, "density": {"method": "The volume that VASP's r²SCAN+rVV10 gave after the learned potential's quench.", "known_error": "It was 4% from the measured density (root mean square) in 45 oxide glasses and dense films.", "g_per_cm3": 2.68}, "thermal_conductivity": {"method": "Calculated by the harmonic theory of Allen and Feldman, in r²SCAN+rVV10 without spin, by our plane-wave PAW DFT code. That relaxed each cell's atoms again at its volume, to 0.003 eV/Å, and found its force constants by perturbation theory, at 500 eV and Γ. They were interpolated to 4×4×4 wavevectors, with the long-ranged forces of the Born charges. A mode's diffusivity sums its couplings to the others by the heat flux, and we gave that sum's delta function a Gaussian's standard deviation of 1.4 to 1.5 meV, which is four spacings of the lower half of the modes. The modes have Bose–Einstein statistics, and the structure is frozen at every temperature. Anharmonicity, the long free paths of sound waves, any electrons' heat and a film's interfaces are left out.", "known_error": "It usually reads low, and it failed its check on films. For about 55 bulk oxide glasses at room temperature, it gave a median 0.8 of the measured value, and 0.65 to 1.1 for eight in ten. About a quarter of those were measured as diffusivities, which we multiplied by our own heat capacities. For 19 oxide and nitride films the median was 0.8 too, but that range was 0.5 to 1.6, and it predicted the changes between one laboratory's films no better than assuming none. In–Zn and In–Ga–Zn oxides read 0.45 to 0.75, and no oxide of Hf or Zr could be checked. Other temperatures are nearly unchecked, and the cold values can be much lower still, as Si₃N₄'s was at 100 K.", "numerical_tests": "In tests on three to fourteen oxide cells each, other k-points, a higher cutoff or HSE06 moved the value at 300 K by under 2%. Twice the atoms moved Al₂O₃'s by 2%, and SiO₂'s by −1 ± 8%. VASP's force constants, with our own sum, agreed within 3% in two cells.", "at_300_k_w_per_m_k": 0.824, "its_standard_error_over_the_cells": 0.01, "by_cell_at_300_k_w_per_m_k": {"1": 0.849, "2": 0.815, "3": 0.814, "4": 0.86, "5": 0.805, "6": 0.802}, "thermal_diffusivity_at_300_k_mm2_per_s": 0.463, "by_temperature_w_per_m_k": {"100 K": 0.413, "150 K": 0.572, "200 K": 0.683, "250 K": 0.763, "300 K": 0.824, "400 K": 0.907, "500 K": 0.96, "600 K": 0.994}}, "minimum_thermal_conductivity": {"method": "Cahill and Pohl's formula, for comparison, with the speeds of sound from Voigt's averages of VASP's r²SCAN+rVV10 elastic constants. For those a learned potential proposed how the ions follow a strain.", "known_error": "For about 75 oxides and nitrides, the value at 300 K was a median 1.0 times the measured one, and 0.7 to 1.6 for eight in ten. Such cells' Young's moduli average about a fifth under the measured ones, so the speeds are probably a tenth low.", "longitudinal_and_transverse_speeds_km_per_s": [5.47, 3.27], "at_300_k_w_per_m_k": 0.99, "at_high_temperature_w_per_m_k": 1.1}, "thermodynamics": {"method": "Our harmonic sums over the same r²SCAN+rVV10 modes of our DFT code, at constant volume.", "known_error": "They weren't checked against measurements. They leave out anharmonicity, expansion, the glass transition and the configurational entropy.", "heat_capacity_j_per_g_k": {"100 K": 0.257, "150 K": 0.389, "200 K": 0.498, "250 K": 0.589, "300 K": 0.664, "400 K": 0.776, "500 K": 0.852, "600 K": 0.903}, "vibrational_entropy_at_300_k_j_per_k_and_mole_of_atoms": 15.8, "zero_point_energy_mev_per_atom": 96.6}, "vibrations": {"method": "Our sums over the same harmonic r²SCAN+rVV10 modes and Allen–Feldman diffusivities of our DFT code, with the cells pooled. A participation ratio is 1 where all atoms share a mode's energy equally.", "known_error": "They weren't checked against measurements. In four cells of various glasses, VASP's wavenumbers agreed within about 5 cm⁻¹ (root mean square). So small a cell describes the lowest band poorly, and overstates a localised mode's participation ratio.", "columns": ["per cent of the modes", "their mean diffusivity in mm²/s", "per cent of the conductivity at 300 K", "their mean participation ratio at Γ", "per cent of the infrared intensity at Γ, by the Born charges of every cell"], "by_wavenumber_per_cm": {"0 to 100": [7.8, 0.712, 19.0, 0.25, 0.5], "100 to 200": [13.3, 0.615, 27.1, 0.41, 1.4], "200 to 300": [12.2, 0.521, 19.6, 0.47, 1.8], "300 to 400": [12.9, 0.424, 15.0, 0.46, 4.8], "400 to 500": [11.8, 0.318, 9.0, 0.44, 11.2], "500 to 600": [5.4, 0.255, 2.8, 0.39, 3.6], "600 to 700": [5.6, 0.32, 2.9, 0.33, 3.7], "700 to 800": [7.0, 0.246, 2.2, 0.27, 6.6], "800 to 900": [3.6, 0.107, 0.4, 0.16, 5.5], "900 to 1000": [4.9, 0.092, 0.3, 0.1, 18.7], "1000 to 1100": [8.3, 0.193, 0.9, 0.2, 29.4], "1100 to 1200": [6.2, 0.257, 0.7, 0.18, 11.3], "1200 to 1300": [1.0, 0.196, 0.1, 0.05, 1.7]}}, "dielectric_response": {"method": "Perturbation theory in r²SCAN+rVV10 by our DFT code, on a shifted 2×2×2 mesh, with the ions' part from the harmonic modes at Γ. One soft mode can dominate that part in a cell, so these are medians over every cell.", "known_error": "These weren't themselves checked against measurements. In 356 oxide cells both constants were a median 2% above those of a method in VASP, whose static constant erred by about 25% against measured oxides. That one was 1.6 to 1.8 times too high for five of nine films with much La or Zr, and only 0.4 to 0.6 of the four highest measured constants, those of Nb₂O₅, SrTa₂O₆, LaLuO₃ and a bismuth borate.", "electronic_dielectric_constant": 2.35, "static_dielectric_constant": 5.74, "mean_born_charges_e": {"Al": 2.64, "O": -1.67, "Si": 3.16, "Sr": 2.39}}, "run_times": ["r²SCAN+rVV10 relaxation, perturbation theory with a field and Allen–Feldman sums in our DFT code, 6 runs (97 to 100 atoms): 407 to 519 s each on 16 vCPUs (AMD EPYC, Intel Xeon)."]}